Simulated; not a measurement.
{"formula": "Bi12TiO20", "space_group": "I23", "property": "the gap and the moments in a hybrid functional", "method": {"name": "a hybrid functional, starting from the crystal as relaxed in r²SCAN", "program": "dft", "settings": {"hybrid": "r2SCAN0"}, "run_in": "r²SCAN0", "as_run": ["The DFT code calculated the crystal as relaxed in r²SCAN, with no atom moved, in r²SCAN0, which has 25% exact exchange at every range, with the rest of exchange and correlation from r²SCAN."], "in_general": "Bands and any moments are made self-consistent in the hybrid from the ground state's magnetic order, with atoms held and without spin–orbit coupling. The less a crystal screens, the more exact exchange it needs. In our tests against 125 nonmagnetic solids' measured gaps, HSE06 was mostly nearer where PBE0 gave under 5 eV, which averaged 0.5 too wide. PBE0 was nearer above. Beyond 6.5 eV both fell short. The DFT code gives the levels and the moments, and our own scripts find the band edges among them.", "caveats": ["Spin–orbit coupling, which is left out, may narrow this gap. In our tests on 266 insulators with bismuth, pooled over methods from PBE and r²SCAN to hybrids and G₀W₀, it took 0.45 eV off the gap in the median, and up to 1.7."]}, "notes": ["The DFT code calculated the crystal as relaxed in r²SCAN, with no atom moved, in r²SCAN0, which has 25% exact exchange at every range, with the rest of exchange and correlation from r²SCAN."], "values": {"band_gap_by_r²SCAN0_in_eV": 4.52}, "structure": {"cell": {"a": 10.217}, "sites": [["Bi", "24f", 0.0159, 0.1769, 0.3189], ["Ti", "2a", 0, 0, 0], ["O", "8c", 0.1932, 0.1932, 0.1932], ["O", "8c", 0.3967, 0.3967, 0.3967], ["O", "24f", 0.0125, 0.3667, 0.7478]], "relaxed_in": "r²SCAN", "starting_structure": "a calculated one from the Materials Project"}, "notes_on_the_results": {"notes": ["Band gap (r²SCAN0): 4.52 eV, indirect, from Γ to H. The least direct gap is 4.94 eV, at a point near k = (0.59, 0.03, 0). Spin–orbit coupling, which is left out, may narrow this gap. In our tests on 266 insulators with bismuth, pooled over methods from PBE and r²SCAN to hybrids and G₀W₀, it took 0.45 eV off the gap in the median, and up to 1.7. r²SCAN's own gap is 2.86 eV, and its least direct gap is 3.26 eV. Here k is in the reciprocal axes of the conventional cell."]}, "run_times": {"this_calculation": ["r²SCAN0 single point with band energies (33 atoms, 3×3×3 k-mesh, bands at 4 k-points): 4.1 min on 16 vCPUs (Intel Xeon)."]}}